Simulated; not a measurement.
{"formula": "SrSn4Se5", "space_group": "Immm", "property": "Mössbauer parameters", "of": {"nucleus": "119Sn"}, "method": {"name": "r²SCAN+rVV10", "program": "dft", "known_error": "In our tests its isomer shifts missed 27 measured ones by 0.12 mm/s on average, and its splittings were typically a quarter off, and too large for tin(II)."}, "notes": ["The parameters are for atoms at rest. Velocities are for the γ ray of 23.87 keV. The splitting has the sign of eQVzz, for the excited level's tabulated quadrupole moment Q of −132 mb (Stone, IAEA, INDC(NDS)-0833, 2021). A site's number counts its element's sites in the structure's order.", "The isomer shift is against CaSnO₃ or SnO₂, from the density at the nucleus by a straight line that is fitted to the measured shifts of 27 sites. How well it ranks similar crystals hasn't been tested.", "Spin–orbit coupling is left out, which can move the gradients at and beside Sn. In our tests it moved some heavy elements' by next to nothing, and Bi's in Bi₂Se₃ by over half."], "caution": "The crystal's structure or ground state is in some doubt; see the notes after the results.", "structure": {"cell": {"a": 4.279, "b": 6.045, "c": 21.45}, "sites": [["Sr", "2a", 0, 0, 0], ["Sn", "4i", 0, 0, 0.202], ["Sn", "4i", 0, 0, 0.3991], ["Se", "2d", 0.5, 0, 0.5], ["Se", "4j", 0.5, 0, 0.1039], ["Se", "4j", 0.5, 0, 0.3014]], "relaxed_in": "r²SCAN+rVV10", "starting_structure": "a calculated one from the Alexandria database"}, "values": {"sites": {"Sn1": {"isomer_shift_mm_per_s": 3.82, "quadrupole_splitting_mm_per_s": 0.13, "Vzz_1e21_V_per_m2": -1.59, "asymmetry": 0.22, "Vzz_axis": "along b (towards a neighbouring Se)"}, "Sn2": {"isomer_shift_mm_per_s": 3.72, "quadrupole_splitting_mm_per_s": 0.02, "Vzz_1e21_V_per_m2": -0.21, "asymmetry": 0.55, "Vzz_axis": "along c"}}, "mean_isomer_shift_mm_per_s": 3.77}, "ground_state": {"method": "r²SCAN+rVV10", "program": "dft", "energy_above_hull_meV_per_atom": 53, "magnetic_order": "none"}, "notes_on_the_results": {"notes": ["By Löwdin's projections, Sn1's valence shell holds 1.90 s and 1.69 p electrons, of which the p orbital along the axis of Vzz holds 0.57 electrons, and the two across it 0.56 each on average; Sn2's valence shell holds 1.88 s and 1.72 p electrons, of which the p orbital along the axis of Vzz holds 0.57 electrons, and the two across it 0.57 each on average. These counts move charge from anions to cations, so they compare only between sites with like neighbours, and to about 0.03 electron. In our tests an imbalance of under 0.2 electron followed the gradient poorly. In a few test crystals an s electron was worth about +3.6 mm/s of shift, and a p electron −0.4.", "The remaining notes are on the crystal's structure and ground state.", "In r²SCAN+rVV10, a gap as narrow as this crystal's is often half the real one, or less."]}, "run_times": {"this_property": ["r²SCAN+rVV10 single point with electric field gradients (10 atoms, 200 k-points): 24 s on 4 vCPUs (AMD EPYC).", "r²SCAN+rVV10 single point (10 atoms, 200 k-points): 42 s on 4 vCPUs (AMD EPYC).", "Together these used 4.4 vCPU-minutes."]}}